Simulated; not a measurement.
{"formula": "SrBiAlS4", "space_group": "P2_1/m", "property": "Bader charges", "method": {"name": "r²SCAN+rVV10, with Bader's analysis of the density", "program": "our DFT code", "known_error": "In our tests on over 100 crystals, our DFT code's and VASP's mean charges of an element differed by 0.01 e in the median, and by about 0.3 e at most, in perchlorates, where our DFT code's match a calculation with all the electrons."}, "notes": ["Sites are numbered by element in the order of the structure's list, and are given only where an element's atoms differ by 0.05 e or more.", "A Bader charge is not an oxidation state: in a salt it's usually smaller, and in an alloy it also counts how the atoms share the space.", "Our own script averages the atoms' charges, and gives any maximum of the density on a bond between two like atoms of a non-metal or metalloid to those atoms.", "The values leave out spin–orbit coupling.", "The remaining notes are on the crystal's structure and ground state.", "Without spin–orbit coupling, the gap in r²SCAN+rVV10 of a compound of Pb, Bi or Po can be far wider than the real one, as it is in PbTe and Bi₂Te₃.", "With spin–orbit coupling a gap in r²SCAN+rVV10 is usually too narrow, so it needn't be nearer the real one than the gap without."], "structure": {"cell": {"a": 6.597, "b": 6.722, "c": 8.035, "beta": 107.67}, "sites": [["Sr", "2e", 0.2431, 0.25, 0.4406], ["Bi", "2e", 0.2717, 0.25, 0.9574], ["Al", "2e", 0.7336, 0.25, 0.8114], ["S", "2e", 0.9396, 0.25, 0.0887], ["S", "2e", 0.9374, 0.25, 0.6372], ["S", "4f", 0.495, 0.0043, 0.2421]], "relaxed_in": "r²SCAN+rVV10", "starting_structure": "a calculated one from the Alexandria database"}, "values": {"mean_charges_e": {"Sr": 1.58, "Bi": 1.42, "Al": 2.36, "S": -1.34}, "charges_of_unlike_sites_e": {"S1": -1.29, "S2": -1.4, "S3": -1.33}, "mean_basin_volumes_Å3": {"Sr": 19.2, "Bi": 21.9, "Al": 4.8, "S": 31.0}}, "ground_state": {"method": "r²SCAN+rVV10", "program": "our DFT code", "energy_above_hull_meV_per_atom": 71, "magnetic_order": "none"}, "run_times": {"this_property": ["Our DFT code, r²SCAN+rVV10 single point with Bader charges (14 atoms, 120 k-points): 12 s on 16 vCPUs (AMD EPYC)."]}}